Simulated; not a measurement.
{"formula": "Cs5FeO4", "space_group": "P2_1/c", "property": "electric field gradients and quadrupole couplings", "method": {"name": "r²SCAN+U+rVV10 (U = 2.5 eV on Fe)", "program": "dft", "known_error": "In our tests on 74 crystals, none a known magnet or with a U, 83 quadrupole couplings lay typically 10% from the measured ones, but small ones can be far off, and in four salts with nearly degenerate d orbitals Fe's Mössbauer splittings were mostly 1.6 to 3 times too large."}, "notes": ["The gradients are for atoms at rest. Vzz is the tensor's principal value of largest size. A coupling is the size of eQVzz/h, for the isotope's tabulated quadrupole moment Q (Stone, IAEA, INDC(NDS)-0833, 2021). A site's number counts its element's sites in the structure's order.", "The gradients are those of the magnetic state, whose order, uneven filling of the orbitals or slight distortion can give a site a gradient or an asymmetry that the structure's symmetry forbids. Where it makes a site's atoms differ, the largest is given. An NQR line leaves out the hyperfine field of that order, which would split it.", "The remaining notes are on the crystal's structure and ground state.", "In our tests on oxides, the gap in r²SCAN with a U missed measured ones by 0.5 eV on average, and was about as often too wide as too narrow.", "r²SCAN+U+rVV10 can choose the wrong magnetic order, or give one to a crystal that really has none."], "caution": "Some of these results are doubtful; see the notes after them.", "structure": {"cell": {"a": 11.309, "b": 12.618, "c": 7.189, "beta": 99.65}, "sites": [["Cs", "4e", 0.0037, 0.1399, 0.4234], ["Cs", "4e", 0.1319, 0.0721, 0.9507], ["Cs", "4e", 0.2667, 0.7014, 0.5033], ["Cs", "4e", 0.3525, 0.175, 0.6766], ["Cs", "4e", 0.4955, 0.5762, 0.2475], ["Fe", "4e", 0.2465, 0.5327, 0.8921], ["O", "4e", 0.1102, 0.5975, 0.7453], ["O", "4e", 0.2299, 0.5358, 0.1517], ["O", "4e", 0.258, 0.1135, 0.3215], ["O", "4e", 0.3901, 0.6065, 0.8586]], "relaxed_in": "r²SCAN+U+rVV10 (U = 2.5 eV on Fe)", "starting_structure": "a calculated one from the Materials Project"}, "values": {"sites": {"Cs1": {"Vzz_1e21_V_per_m2": -19.5, "asymmetry": 0.26, "isotope": "133Cs", "quadrupole_coupling_size_MHz": 1.61, "highest_NQR_line_MHz": 0.343}, "Cs2": {"Vzz_1e21_V_per_m2": -19.1, "asymmetry": 0.62, "isotope": "133Cs", "quadrupole_coupling_size_MHz": 1.58, "highest_NQR_line_MHz": 0.326}, "Cs3": {"Vzz_1e21_V_per_m2": -17.0, "asymmetry": 0.37, "isotope": "133Cs", "quadrupole_coupling_size_MHz": 1.41, "highest_NQR_line_MHz": 0.298}, "Cs4": {"Vzz_1e21_V_per_m2": -13.6, "asymmetry": 0.97, "isotope": "133Cs", "quadrupole_coupling_size_MHz": 1.13, "highest_NQR_line_MHz": 0.217}, "Cs5": {"Vzz_1e21_V_per_m2": -18.0, "asymmetry": 0.25, "isotope": "133Cs", "quadrupole_coupling_size_MHz": 1.49, "highest_NQR_line_MHz": 0.318}, "Fe": {"Vzz_1e21_V_per_m2": 0.83, "asymmetry": 1.0}, "O1": {"Vzz_1e21_V_per_m2": 2.54, "asymmetry": 0.53, "Vzz_axis": "at 20° to its shortest bond (to Fe)", "isotope": "17O", "quadrupole_coupling_size_MHz": 1.57, "highest_NQR_line_MHz": 0.45}, "O2": {"Vzz_1e21_V_per_m2": 2.28, "asymmetry": 0.54, "Vzz_axis": "towards a neighbouring Fe", "isotope": "17O", "quadrupole_coupling_size_MHz": 1.41, "highest_NQR_line_MHz": 0.402}, "O3": {"Vzz_1e21_V_per_m2": 3.69, "asymmetry": 0.35, "Vzz_axis": "towards a neighbouring Fe", "isotope": "17O", "quadrupole_coupling_size_MHz": 2.29, "highest_NQR_line_MHz": 0.67}, "O4": {"Vzz_1e21_V_per_m2": 3.21, "asymmetry": 0.27, "Vzz_axis": "towards a neighbouring Fe", "isotope": "17O", "quadrupole_coupling_size_MHz": 1.99, "highest_NQR_line_MHz": 0.588}}}, "ground_state": {"method": "r²SCAN+U+rVV10", "program": "dft", "energy_above_hull_meV_per_atom": 0, "magnetic_order": "ferrimagnetic", "kind_of_order_is_decided_in_this_method": false}, "notes_on_the_results": {"notes": ["By Löwdin's projections, O1's p orbital along the axis of Vzz holds 1.64 electrons, and the two across it 1.68 each on average; O3's p orbital along the axis of Vzz holds 1.63 electrons, and the two across it 1.68 each on average; O4's p orbital along the axis of Vzz holds 1.64 electrons, and the two across it 1.67 each on average. These counts move charge from anions to cations, so they compare only between sites with like neighbours, and to about 0.03 electron. In our tests an imbalance of under 0.2 electron followed the gradient poorly.", "Where the asymmetry is near 1, Vzz's sign and axis say little.", "The remaining notes are on the crystal's structure and ground state.", "The magnetic order is undecided, since the lowest states are too close to rank with confidence.", "The gap depends on the order: in r²SCAN+U+rVV10 and on the same k-points, another state, with opposed spins and no net moment, has a gap that is 0.06 eV wider."]}, "run_times": {"this_property": ["r²SCAN+U+rVV10 single point with electric field gradients (40 atoms, 48 k-points, spin-polarised): 4.9 min on 16 vCPUs (AMD EPYC).", "r²SCAN+U+rVV10 single point (40 atoms, 48 k-points, spin-polarised): 7.2 min on 16 vCPUs (AMD EPYC).", "Together these used 3.2 vCPU-hours."]}}